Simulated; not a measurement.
{"formula": "Sr2Fe2F10·H2O", "space_group": "Cmce", "property": "relaxed structure and formation energy", "method": {"name": "r²SCAN+U (U = 2.5 eV on Fe)", "program": "dft", "known_error": "On oxides and halides with a U in our tests, it missed measured formation enthalpies by 0.03 eV per atom and volumes by 1% on average. Its competing phases and elements may have used any of our builds. Put on one zero, their energies agreed within 0.13 meV per atom in nine of ten, but about one magnetic run in fifty ended in another state."}, "notes": ["The hull is built from a list of measured and predicted phases of these elements, in the same method. Most of those were relaxed by a learned potential and then loosely by DFT, which in a few left the potential's cell as it was.", "The energies of the metals with a U, and of O₂, F₂ and Cl₂, each have a shift that is fitted to measured formation enthalpies.", "In our tests on fluorides of Cr and Co, the method favoured the metal's higher valence by about 0.2 eV per metal atom, which bears on the energy above the hull.", "A label such as Sr1 counts that element's sites, in the structure's order.", "Our list of phases has no other structure of this formula, so none was compared.", "In our tests on five chlorides and bromides, the gap in r²SCAN with a U was up to 1.5 eV too narrow. We have tested no fluoride, whose gap may be several eV too narrow.", "r²SCAN+U can choose the wrong magnetic order, or give one to a crystal that really has none."], "caution": "Some of these results are doubtful; see the notes after them.", "structure": {"cell": {"a": 7.859, "b": 19.789, "c": 10.789}, "sites": [["Sr", "8e", 0.25, 0.2202, 0.25], ["Sr", "8f", 0, 0.1195, 0.5466], ["Fe", "8e", 0.25, 0.0342, 0.25], ["Fe", "8f", 0, 0.1822, 0.9369], ["O", "8f", 0, 0.0824, 0.9545], ["H", "16g", 0.1024, 0.0588, 0.9246], ["F", "8f", 0, 0.029, 0.212], ["F", "8f", 0, 0.18, 0.7536], ["F", "8f", 0, 0.1992, 0.1129], ["F", "8f", 0, 0.2189, 0.3986], ["F", "16g", 0.2001, 0.1055, 0.3649], ["F", "16g", 0.2112, 0.0342, 0.6248], ["F", "16g", 0.2416, 0.1885, 0.9218]], "relaxed_in": "r²SCAN+U (U = 2.5 eV on Fe)", "before_relaxation": {"source": "a measured one from the Crystallography Open Database", "space_group": "Cmce", "cell": {"a": 7.848, "b": 19.867, "c": 10.773}, "sites": [["Sr", "8e", 0.25, 0.2191, 0.25], ["Sr", "8f", 0, 0.1192, 0.5473], ["Fe", "8e", 0.25, 0.0337, 0.25], ["Fe", "8f", 0, 0.1826, 0.9361], ["O", "8f", 0, 0.0841, 0.9528], ["H", "16g", 0.098, 0.0527, 0.917], ["F", "8f", 0, 0.0296, 0.211], ["F", "8f", 0, 0.18, 0.7532], ["F", "8f", 0, 0.199, 0.112], ["F", "8f", 0, 0.2193, 0.3981], ["F", "16g", 0.1994, 0.1043, 0.3644], ["F", "16g", 0.2081, 0.0335, 0.6268], ["F", "16g", 0.2403, 0.1884, 0.922]]}}, "values": {"formation_energy_eV_per_atom": -2.961, "energy_above_hull_meV_per_atom": 0, "band_gap_eV": 3.79, "gap_is_direct": true, "least_direct_gap_eV": 3.79, "density_g_per_cm3": 3.92, "volume_Å3_per_atom": 12.34, "magnetic_order": "antiferromagnetic", "kind_of_order_is_decided_in_this_method": false, "net_moment_μB_per_formula_unit": 0.0, "dimensions_of_bonding": 3, "is_polar": false, "nearest_neighbours_Å": {"O–H": 0.98, "H–F": 1.63, "Fe–F": 1.91, "Sr–F": 2.47}, "neighbours": {"Sr1": "10 F at 2.49 to 2.79 Å", "Sr2": "8 F (2 at 2.47, 2 at 2.51 and 4 at 2.53 Å)", "Fe1": "6 F (2 at 1.92, 2 at 1.94 and 2 at 2.01 Å) [FeF₆ octahedron, angles 85 to 96°]", "Fe2": "5 F at 1.91 to 2.00 Å and 1 O at 1.98 Å [FeF₅O octahedron, angles 79 to 95°]", "O": "2 H at 0.98 Å (110° apart) and 1 Fe at 1.98 Å", "H": "1 O at 0.98 Å, facing 1 F at 1.63 Å (O–H···F 169°)", "F1": "2 Fe at 2.01 Å (156° apart)", "F2 and F4": "1 Fe at 1.98 to 2.00 Å and 3 Sr at 2.53 to 2.79 Å", "F3, F5 and F7": "1 Fe at 1.91 to 1.93 Å and 2 Sr at 2.47 to 2.62 Å", "F6": "1 H at 1.63 Å (bonded to another atom), 1 Fe at 1.94 Å and 1 Sr at 2.51 Å"}, "shortest_distances_of_other_pairs_Å": {"Sr–Fe": 3.41, "Sr–Sr": 3.93, "Fe–Fe": 3.93}, "lowest_mixture_of_other_formulas": [{"formula": "SrFeF5", "space_group": "P2_1/c", "share_of_atoms": 0.686, "formation_energy_eV_per_atom": -3.349, "structure_is_from": "the Materials Project"}, {"formula": "FeF3·3H2O", "space_group": "P2_1/c", "share_of_atoms": 0.255, "formation_energy_eV_per_atom": -1.579, "structure_is_by_analogy": true}, {"formula": "SrF2", "space_group": "Fm-3m", "share_of_atoms": 0.059, "formation_energy_eV_per_atom": -4.254, "structure_is_from": "the Materials Project"}], "energy_above_that_mixture_meV_per_atom": -10}, "measured": ["Measured at an unlisted temperature: a = 7.848 Å, b = 19.867 Å and c = 10.773 Å (Acta Crystallographica C 53, 1165, 1997; COD 2006462). The relaxed volume is 0.1% smaller. In the measured cell, the relaxed fractional coordinates put every atom but H within 0.04 Å of its measured place, and every H within 0.15 Å. A measured place of H is often rough, above all where it was found with X-rays, which hardly see H and put it too near the atom that it is bonded to.", "Measured: volume 12.35 Å³/atom (diffraction)."], "notes_on_the_results": {"notes": ["DFT reaches this structure both by itself and after a learned potential has taken the relaxation's first steps. No distortion of lower symmetry was looked for, except any that an order of spins or orbitals brings, so the crystal may be unstable against one.", "Through its 10 F, Sr1 shares faces with 2 Sr and 2 Fe, edges with 4 Sr and 1 Fe, and corners with 2 Fe. Through its 8 F, Sr2 shares edges with 4 Sr, and corners with 8 Fe. Through its 6 F, Fe1 shares an edge with 1 Sr, and corners with 4 Sr and 2 Fe (Fe–F–Fe 156°). Through its 1 O and 5 F, Fe2 shares faces with 2 Sr, and corners with 6 Sr.", "The formation energy is relative to fcc Sr (ferromagnetic in r²SCAN, unlike the real metal; the moments lower that metal by about 8 meV per Sr atom), Fe's fitted energy, O₂'s fitted energy, H₂ molecules and F₂'s fitted energy.", "The relaxed crystal is itself among the listed phases, one from the Materials Project, and the Materials Project or the COD lists a sample in its space group.", "The magnetic order is undecided, since the lowest states are too close to rank with confidence.", "Occupations of the d shells' natural orbitals, out of 1 for each spin, with U = 2.5 eV on Fe: Fe1, majority 0.99 × 5 and minority 0.21, 0.19, 0.08 × 2, 0.07; Fe2, majority 1.00, 0.99 × 4 and minority 0.21, 0.20, 0.08 × 2, 0.07.", "The band gap is direct, at the zone-boundary point k = (0.5, 0.5, 0.5). The conduction bands are as low at the zone-boundary point k = (0, 1, 0), to within 0.01 eV. Here k is in the reciprocal axes of the conventional cell."]}, "run_times": {"relaxation_and_ground_state": ["The learned potential PET-OMat, first guess at the structure, which DFT may not use (68 atoms): 11 s on 4 vCPUs (AMD EPYC).", "r²SCAN+U single point, 49 runs (spin-polarised): from 14 s (68 atoms, 10 k-points, light settings) to 1.7 min (68 atoms, 48 k-points) on 16 vCPUs, summing to 23 min.", "r²SCAN+U relaxation, 2 runs (68 atoms, spin-polarised): 37 s (10 k-points, 7 steps) and 47 s (3×3×3 k-mesh, 6 steps) on 16 vCPUs (AMD EPYC).", "r²SCAN+U single point, with its SCF unconverged (68 atoms, 10 k-points, light settings): 4.5 min on 4 vCPUs (Intel Xeon).", "r²SCAN+U single point (68 atoms, 10 k-points, light settings): 5.0 min on 16 vCPUs (AMD EPYC).", "r²SCAN+U single point with band energies, 3 runs (68 atoms, 48 k-points, spin-polarised): from 78 s (bands at 17 k-points) to 6.0 min (bands at 76 k-points) on 16 vCPUs, summing to 10 min.", "Together these used 11 vCPU-hours."]}}